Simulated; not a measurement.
{"material": "amorphous SiO₂/largely crystalline HfO₂ with an oxide layer of 75% Li and 25% W", "family": "dipole layers between amorphous silica and largely crystalline hafnia", "design": {"dopant": "Li", "codopant": "W", "share": 25}, "added_cations_1e14_per_cm2": {"Li": 5.44, "W": 1.81}, "method": "Learned potentials made this structure. NEP89 quenched the two films, and PET-MAD relaxed them, and then, with every mass set to 25 u, melted the middle of the stack at 5000 K, held it at 3200 K for 4.5 ps, cooled it to 1400 K in 9 ps and then to 100 K, and relaxed it. r²SCAN at 500 eV (PAW, Γ point, dipole correction) then relaxed it for up to 12 steps, towards 0.12 eV/Å. Atoms tagged 0 stayed where the potentials put them, and those tagged 2 moved as one body. The undoped stacks' and crystalline oxides' values were calculated beforehand in the DFT code, with the same PAW files. A threshold shift is the vacuum step of a blank, which is the same stack with a layer of HfO₂, less this stack's.", "check_against_measurements": "This method missed its check: for six elements, differences between mean shifts were 0.32 V off, where 0.25 was allowed and predicting no change gives 0.44. That supports a large change's direction, and not its size. The other quantities are unchecked. No measured shift was compared for Li. No measured shift was compared for W.", "limits": "There is no silicon channel, gate metal or fixed charge, and the layer was put at the interface by hand. The potentials have no explicit long-range electrostatics. PET-MAD's energies favour large dipoles more than r²SCAN's do, so it probably exaggerates differences between layers. The slab's free faces can set its gap. The melt's height is fixed by an assumed volume for each oxide, which the added thickness mostly repeats.", "note": "This is one small glass. Its step scatters from glass to glass by 0.6 to 1.2 V, depending on the layer, so only the mean of many is a prediction. A state's shares are as the DFT code divides it among the atoms, and another division would give other shares.", "zero_of_the_shifts": "The blank only adds HfO₂ to HfO₂, which should shift nothing, yet its vacuum step lies 0.26 ± 0.05 V from that of the stack with no layer, for an unknown cause. So the zero of these shifts is unsure by about that much, and those from the blank were mostly more negative than the measured ones.", "threshold_shift_of_all_cells_V": {"mean": -0.741, "standard_error": 0.079, "cells": 127, "mean_from_the_stack_with_no_layer": -0.474}, "r2SCAN": {"vacuum_step_hafnia_less_silica_eV": -0.498, "slab_gap_eV": 3.375, "highest_filled_state_shares": {"O": 0.95, "Si": 0.0, "Hf": 0.05, "Li": 0.0, "W": 0.0}, "lowest_empty_state_shares": {"O": 0.42, "Si": 0.0, "Hf": 0.04, "Li": 0.0, "W": 0.53}, "threshold_shift_V": -0.249, "largest_force_left_eV_per_angstrom": 0.077, "dopants": {"Li": {"effective_coordination_number": 2.81, "oxygen_bond_angstrom": 1.917, "share_of_its_oxygens_on_Si": 0.41, "share_of_its_oxygens_on_Hf": 0.82}, "W": {"effective_coordination_number": 4.01, "oxygen_bond_angstrom": 1.796, "share_of_its_oxygens_on_Si": 0.11, "share_of_its_oxygens_on_Hf": 0.78}}, "Si_O_Si_bridges": 44, "oxygens_on_one_Si": 8, "O_O_bonds": 0}, "structure_from_the_learned_potentials": {"cell_angstrom": [10.5, 10.5, 28.0], "elements": "O Si Si O Si Si O O O O O O O O Si Si O Si O O Si O Si O O O O O O O O O Si Si Si Si O Si O O O O O O O O O Si Si Si O O Si O Si Si Si O O Si O Si O O O O O O O O Si O O O O Hf O Hf Hf O O Hf O O Hf O O O O O O O O O Hf O O O O Hf Hf O Hf Hf Hf O O Hf O Hf O O Hf Hf Hf O Hf O Hf Hf O Hf O O O O O O O O O O O O Hf O O Hf O O Hf Hf O O Li O O O O Li Li W Li W O Li O O O O Li", "tags": "00111101010010011110101010000111100000111001111110000100010111100000100121211221211121122222111212121221122221222221121211111112212111122221121211111111111111111", "positions_angstrom": [[3.792, 8.636, 7.56], [7.759, 6.128, 5.827], [9.947, 1.192, 9.404], [6.183, 8.92, 12.39], [0.288, 8.636, 8.925], [2.261, 9.466, 10.958], [2.529, 9.743, 5.631], [4.016, 5.253, 9.793], [0.84, 8.974, 7.434], [9.79, 7.335, 8.93], [9.82, 1.981, 7.963], [0.315, 0.647, 5.943], [1.507, 8.322, 10.012], [5.934, 2.507, 5.537], [5.158, 8.145, 8.301], [6.4, 10.198, 13.427], [2.449, 5.77, 13.686], [3.16, 1.245, 8.938], [6.09, 1.174, 10.364], [5.305, 6.587, 7.919], [1.001, 9.782, 13.689], [7.894, 6.068, 7.438], [4.888, 5.316, 11.245], [7.062, 10.428, 5.491], [6.64, 3.314, 9.181], [6.581, 5.103, 5.379], [7.075, 1.338, 7.689], [5.059, 8.904, 5.254], [7.426, 7.683, 5.418], [5.255, 8.4, 9.881], [3.546, 8.95, 11.772], [4.99, 0.205, 13.911], [7.43, 4.182, 10.29], [0.003, 4.905, 5.966], [1.467, 10.311, 6.716], [2.9, 5.617, 5.76], [6.392, 8.9, 7.559], [5.436, 4.038, 5.844], [1.613, 4.232, 11.444], [4.691, 6.77, 11.901], [8.569, 1.179, 10.201], [0.161, 3.307, 5.813], [8.515, 2.015, 5.64], [6.442, 5.335, 10.807], [1.233, 9.982, 12.075], [0.501, 1.949, 10.359], [2.846, 2.665, 9.64], [7.424, 1.56, 11.244], [6.077, 1.81, 8.862], [7.073, 1.446, 6.07], [10.377, 5.223, 7.565], [4.625, 1.343, 8.268], [3.629, 8.592, 5.924], [8.738, 4.926, 9.663], [6.535, 8.962, 5.92], [9.963, 1.967, 6.343], [4.356, 5.309, 8.184], [2.487, 2.054, 12.252], [9.2, 5.596, 5.245], [1.808, 2.729, 10.922], [2.92, 0.1, 10.034], [4.994, 8.303, 11.491], [10.212, 10.087, 9.334], [1.372, 5.433, 5.292], [4.016, 4.548, 5.173], [2.956, 5.472, 7.386], [5.168, 4.098, 7.46], [2.117, 0.875, 7.789], [2.352, 3.358, 17.173], [3.246, 7.139, 5.352], [9.157, 5.873, 8.418], [7.384, 10.014, 14.757], [4.244, 7.438, 22.827], [0.825, 0.89, 18.012], [0.746, 10.252, 22.782], [6.1, 0.008, 18.62], [3.882, 6.084, 18.441], [0.746, 3.632, 21.292], [4.246, 8.884, 21.305], [7.928, 0.997, 17.984], [5.998, 5.047, 20.81], [2.402, 4.707, 18.716], [9.634, 4.361, 16.729], [7.753, 9.28, 19.228], [4.245, 3.632, 21.294], [3.064, 0.781, 16.702], [4.246, 3.677, 19.132], [5.998, 10.297, 20.82], [0.745, 4.998, 22.767], [7.744, 10.252, 22.782], [7.748, 4.999, 22.767], [2.496, 5.046, 20.811], [7.738, 4.208, 19.078], [7.338, 0.786, 12.622], [2.606, 10.324, 18.517], [7.743, 2.194, 22.823], [10.177, 9.108, 14.089], [7.743, 7.439, 22.826], [0.86, 3.337, 14.651], [5.995, 6.294, 22.397], [2.772, 3.697, 13.403], [4.244, 2.192, 22.825], [0.746, 8.886, 21.307], [1.352, 1.755, 16.114], [7.782, 1.123, 15.927], [2.496, 2.518, 21.01], [9.496, 7.771, 21.016], [7.746, 8.885, 21.306], [9.494, 10.298, 20.826], [5.868, 5.014, 18.578], [5.995, 7.771, 21.014], [2.495, 10.298, 20.823], [9.495, 6.293, 22.397], [9.494, 1.051, 22.406], [2.495, 6.294, 22.397], [0.703, 9.102, 19.192], [9.585, 5.022, 18.7], [0.746, 2.194, 22.822], [9.539, 10.431, 18.655], [5.995, 1.047, 22.404], [2.482, 8.64, 17.321], [0.452, 7.807, 17.611], [3.723, 2.916, 14.924], [4.292, 9.056, 19.198], [9.214, 6.818, 18.006], [7.795, 2.921, 14.946], [4.358, 1.083, 18.764], [9.495, 2.519, 21.012], [4.25, 10.25, 22.779], [4.05, 7.042, 15.656], [4.247, 4.998, 22.768], [4.411, 4.224, 12.296], [9.785, 1.683, 15.859], [0.632, 3.747, 19.236], [4.519, 7.786, 17.598], [9.496, 5.046, 20.81], [5.994, 2.519, 21.011], [7.744, 3.633, 21.293], [2.496, 7.772, 21.015], [5.552, 4.061, 16.89], [4.266, 2.516, 17.215], [2.495, 1.049, 22.405], [5.738, 9.353, 17.081], [0.746, 7.438, 22.826], [8.871, 8.861, 15.168], [5.881, 1.442, 16.502], [1.04, 6.771, 15.871], [1.037, 6.156, 18.572], [2.277, 8.659, 14.054], [2.014, 5.614, 10.328], [5.82, 3.436, 15.071], [2.461, 7.08, 14.86], [4.772, 0.04, 15.739], [9.535, 3.701, 15.086], [6.267, 6.808, 17.911], [3.344, 0.809, 13.456], [7.679, 3.155, 11.526], [1.566, 0.578, 14.473], [9.543, 9.262, 17.063], [9.288, 5.014, 14.019], [7.749, 7.909, 17.93]]}, "structure_after_r2SCAN": {"cell_angstrom": [10.5, 10.5, 28.0], "elements": "O Si Si O Si Si O O O O O O O O Si Si O Si O O Si O Si O O O O O O O O O Si Si Si Si O Si O O O O O O O O O Si Si Si O O Si O Si Si Si O O Si O Si O O O O O O O O Si O O O O Hf O Hf Hf O O Hf O O Hf O O O O O O O O O Hf O O O O Hf Hf O Hf Hf Hf O O Hf O Hf O O Hf Hf Hf O Hf O Hf Hf O Hf O O O O O O O O O O O O Hf O O Hf O O Hf Hf O O Li O O O O Li Li W Li W O Li O O O O Li", "tags": "00111101010010011110101010000111100000111001111110000100010111100000100121211221211121122222111212121221122221222221121211111112212111122221121211111111111111111", "positions_angstrom": [[3.792, 8.636, 7.56], [7.759, 6.128, 5.827], [9.9, 1.173, 9.392], [6.055, 8.976, 12.371], [0.266, 8.632, 8.907], [2.225, 9.48, 10.902], [2.529, 9.743, 5.631], [4.014, 5.256, 9.789], [0.84, 8.974, 7.434], [9.768, 7.342, 8.908], [9.82, 1.981, 7.963], [0.315, 0.647, 5.943], [1.499, 8.308, 9.963], [5.934, 2.507, 5.537], [5.158, 8.145, 8.301], [6.216, 10.274, 13.372], [2.07, 5.936, 13.433], [3.162, 1.245, 8.933], [6.058, 1.214, 10.358], [5.305, 6.587, 7.919], [0.715, 9.932, 13.46], [7.894, 6.068, 7.438], [4.831, 5.3, 11.27], [7.062, 10.428, 5.491], [6.671, 3.324, 9.159], [6.581, 5.103, 5.379], [7.075, 1.338, 7.689], [5.059, 8.904, 5.254], [7.426, 7.683, 5.418], [5.207, 8.411, 9.877], [3.422, 8.857, 11.758], [4.805, 0.338, 13.786], [7.432, 4.179, 10.304], [0.003, 4.905, 5.966], [1.467, 10.311, 6.716], [2.9, 5.617, 5.76], [6.392, 8.9, 7.559], [5.436, 4.038, 5.844], [1.488, 4.318, 11.268], [4.691, 6.768, 11.897], [8.529, 1.097, 10.196], [0.161, 3.307, 5.813], [8.515, 2.015, 5.64], [6.396, 5.251, 10.881], [1.132, 10.09, 11.885], [0.436, 1.976, 10.305], [2.817, 2.671, 9.597], [7.405, 1.548, 11.232], [6.072, 1.83, 8.853], [7.073, 1.446, 6.07], [10.377, 5.223, 7.565], [4.625, 1.343, 8.268], [3.629, 8.592, 5.924], [8.714, 4.963, 9.676], [6.535, 8.962, 5.92], [9.963, 1.967, 6.343], [4.356, 5.309, 8.184], [2.329, 2.171, 12.19], [9.2, 5.596, 5.245], [1.724, 2.8, 10.818], [2.979, 0.077, 10.009], [4.905, 8.3, 11.478], [10.192, 10.081, 9.299], [1.372, 5.433, 5.292], [4.016, 4.548, 5.173], [2.956, 5.472, 7.386], [5.168, 4.098, 7.46], [2.117, 0.875, 7.789], [1.973, 3.376, 16.971], [3.246, 7.139, 5.352], [9.157, 5.873, 8.418], [7.113, 10.07, 14.741], [3.838, 7.443, 22.611], [0.433, 0.902, 17.804], [0.341, 10.257, 22.566], [5.704, 0.028, 18.377], [3.519, 6.078, 18.321], [0.34, 3.638, 21.076], [3.841, 8.889, 21.089], [7.617, 1.056, 17.814], [5.592, 5.052, 20.595], [2.012, 4.702, 18.518], [9.214, 4.535, 16.459], [7.353, 9.3, 18.987], [3.839, 3.637, 21.078], [2.679, 0.796, 16.487], [3.862, 3.656, 18.914], [5.592, 10.302, 20.605], [0.339, 5.003, 22.551], [7.338, 10.257, 22.566], [7.342, 5.004, 22.551], [2.09, 5.051, 20.595], [7.351, 4.207, 18.859], [7.248, 0.816, 12.62], [2.218, 10.32, 18.3], [7.337, 2.199, 22.607], [9.842, 9.274, 13.697], [7.337, 7.444, 22.61], [0.514, 3.449, 14.483], [5.589, 6.299, 22.181], [2.447, 3.829, 13.308], [3.838, 2.197, 22.609], [0.34, 8.891, 21.092], [0.968, 1.82, 15.962], [7.417, 1.266, 15.798], [2.091, 2.522, 20.794], [9.09, 7.776, 20.8], [7.34, 8.89, 21.09], [9.089, 10.303, 20.61], [5.483, 5.013, 18.37], [5.589, 7.776, 20.798], [2.089, 10.304, 20.607], [9.089, 6.298, 22.181], [9.088, 1.056, 22.19], [2.089, 6.299, 22.181], [0.324, 9.097, 18.978], [9.185, 5.043, 18.487], [0.34, 2.199, 22.606], [9.151, 10.412, 18.457], [5.589, 1.052, 22.188], [2.087, 8.635, 17.077], [0.06, 7.815, 17.405], [3.391, 2.94, 14.765], [3.862, 9.035, 18.986], [8.828, 6.888, 17.944], [7.386, 3.04, 14.8], [3.923, 1.062, 18.595], [9.089, 2.524, 20.796], [3.844, 10.255, 22.563], [3.605, 6.978, 15.508], [3.841, 5.003, 22.552], [4.238, 4.292, 12.347], [9.404, 1.812, 15.661], [0.229, 3.759, 19.02], [4.115, 7.753, 17.42], [9.09, 5.051, 20.594], [5.588, 2.524, 20.795], [7.338, 3.638, 21.077], [2.09, 7.777, 20.799], [5.176, 4.047, 16.68], [3.893, 2.516, 17.047], [2.09, 1.054, 22.189], [5.326, 9.312, 16.891], [0.34, 7.443, 22.61], [8.67, 9.025, 14.955], [5.521, 1.373, 16.51], [0.563, 6.866, 15.58], [0.673, 6.125, 18.249], [1.947, 8.816, 13.947], [1.944, 5.841, 10.377], [5.406, 3.701, 14.796], [2.049, 7.193, 14.675], [4.465, -0.006, 15.598], [9.155, 3.789, 14.851], [5.878, 6.782, 17.659], [3.168, 1.121, 13.571], [7.741, 3.127, 11.498], [1.194, 0.732, 14.271], [9.208, 9.283, 16.82], [8.905, 5.042, 13.718], [7.333, 7.927, 17.654]]}, "run_times": ["melt and quench of 2 cells with the learned potential PET-MAD, 64 runs (161 atoms): 2,930 to 5,419 s each on 4 vCPUs (AMD EPYC, Intel Xeon).", "r²SCAN relaxation, 127 runs (161 atoms): 95 to 744 s each on 16 vCPUs (AMD EPYC, Intel Xeon).", "HSE06 single point, 4 runs (161 atoms): 447 to 603 s each on 16 vCPUs (AMD EPYC, Intel Xeon)."]}